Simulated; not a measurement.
{"formula": "Sc11Nb3O24", "space_group": "P1", "property": "point defect", "of": {"defect": "Nb on Sc's site", "site": ["Sc", "1a", 0.1776, 0.3567, 0.8835]}, "method": {"name": "r²SCAN supercell at one k-point, searched from several starting structures in PBEsol, relaxed in VASP, given its energies by single points in our DFT code, corrected for its size, and set against HSE06's band edges", "program": "VASP 6.6.1 for the supercells' structures, with our DFT code for their energies, our DFT code for the band edges and the permittivity, our DFT code for the search for higher spins, and pydefect 0.10.1 for the correction", "known_error": "This sort of defect wasn't checked systematically, but donors' levels deeper than 0.1 eV were 0.4 eV from measured ones on average, and anion vacancies' 0.6 eV; formation energies were 0.5 eV off for Schottky and Frenkel pairs, nearly all in halides, and a like calculation of neutral oxygen vacancies was 0.8 eV off. All those tests but the oxygen vacancies' had VASP's energies for the supercells, and not our DFT code's. For those energies the cells weren't relaxed again in our DFT code, which would usually change the energies only slightly. A capture's relaxation and emission peak are more sensitive to that."}, "notes": ["The remaining notes are on the crystal's structure and ground state.", "In a wide-gap oxide of Ti, V, Nb, Ta, Mo or W, the gap in r²SCAN is typically 0 to 15% below the measured edge of absorption, by our tests."], "caution": "Some of these results are doubtful; see the notes after them.", "structure": {"cell": {"a": 7.866, "b": 7.887, "c": 7.921, "alpha": 71.33, "beta": 72.25, "gamma": 72.31}, "sites": [["Sc", "1a", 0, 0, 0], ["Sc", "1a", 0.02, 0.7955, 0.6767], ["Sc", "1a", 0.1776, 0.3567, 0.8835], ["Sc", "1a", 0.2123, 0.1602, 0.5556], ["Sc", "1a", 0.3159, 0.971, 0.2177], ["Sc", "1a", 0.4994, 0.4954, 0.4864], ["Sc", "1a", 0.5347, 0.2833, 0.176], ["Sc", "1a", 0.6789, 0.8613, 0.3817], ["Sc", "1a", 0.7099, 0.6495, 0.0634], ["Sc", "1a", 0.8231, 0.4649, 0.7112], ["Sc", "1a", 0.8914, 0.1789, 0.3511], ["Nb", "1a", 0.0995, 0.5815, 0.2858], ["Nb", "1a", 0.3928, 0.6759, 0.8419], ["Nb", "1a", 0.6062, 0.0791, 0.7762], ["O", "1a", 0.0194, 0.2416, 0.7842], ["O", "1a", 0.0208, 0.3498, 0.4033], ["O", "1a", 0.0982, 0.1642, 0.1095], ["O", "1a", 0.1123, 0.9897, 0.4583], ["O", "1a", 0.1904, 0.8041, 0.1544], ["O", "1a", 0.2032, 0.8935, 0.7818], ["O", "1a", 0.2502, 0.5063, 0.0333], ["O", "1a", 0.2794, 0.5882, 0.6887], ["O", "1a", 0.3298, 0.4332, 0.3643], ["O", "1a", 0.3787, 0.2137, 0.6912], ["O", "1a", 0.4371, 0.0641, 0.3713], ["O", "1a", 0.4749, 0.1511, 0.0073], ["O", "1a", 0.52, 0.7443, 0.285], ["O", "1a", 0.5157, 0.8382, 0.8952], ["O", "1a", 0.588, 0.6626, 0.6169], ["O", "1a", 0.6056, 0.4887, 0.9466], ["O", "1a", 0.6918, 0.3027, 0.6441], ["O", "1a", 0.6911, 0.4024, 0.2686], ["O", "1a", 0.742, 0.9841, 0.5552], ["O", "1a", 0.7774, 0.0793, 0.1919], ["O", "1a", 0.8303, 0.9384, 0.8685], ["O", "1a", 0.8809, 0.7072, 0.1903], ["O", "1a", 0.9333, 0.5636, 0.8676], ["O", "1a", 0.9698, 0.6586, 0.5079]], "relaxed_in": "r²SCAN", "starting_structure": "a calculated one from the Materials Project"}, "values": {"host_band_gap_eV": 4.8, "stable_charges": [2, 1, 0], "further_charges_may_be_stable": true, "transition_levels": [{"charges": "+2/+1", "above_valence_band_eV": 3.88, "below_conduction_band_eV": 0.92}, {"charges": "+1/0", "above_valence_band_eV": 4.19, "below_conduction_band_eV": 0.61}], "formation_energy_with_fermi_level_at_valence_band_top_eV": {"+2": -7.13, "+1": -3.25, "0": 0.94}, "formation_energy_with_fermi_level_in_mid_gap_eV": -2.33, "growth_for_these_energies": {"favours_the_defect": "most", "chemical_potentials_from_elements_at_0_K_eV": {"Nb": -0.74, "Sc": -3.78}, "in_equilibrium_with": ["the phases into which the crystal would decompose, in its place", "solid Sc₂O₃ from the Materials Project", "solid ScNb₃O₆ from our own calculations"]}, "opposite_growth": {"chemical_potentials_from_elements_at_0_K_eV": {"Nb": -7.77, "Sc": -7.99}, "in_equilibrium_with": ["the phases into which the crystal would decompose, in its place", "O₂ gas at 1000 K and 1 bar", "solid Sc₂O₃ from the Materials Project", "solid ScNbO₄ from the Materials Project"], "adds_to_formation_energy_eV": 2.81}, "unpaired_electrons": {"+2": 0, "+1": 1, "0": null}, "capture_of_a_carrier": {"charge_before": 1, "captures": "hole", "zero_phonon_line_eV": 3.88, "relaxation_energy_eV": 0.75, "mean_phonon_energy_meV": 74, "huang_rhys_factor": 10.1, "classical_barrier_to_nonradiative_capture_eV": 3.25, "emission_peak_if_radiative_eV": 3.13, "emission_width_at_300_K_eV": 0.59}}, "ground_state": {"method": "r²SCAN", "program": "our DFT code", "energy_above_hull_meV_per_atom": 8, "magnetic_order": "none"}, "notes_on_the_results": {"notes": ["Charges from +2 to 0 were calculated, in a supercell of 114 atoms whose images lie 9.3 Å apart. There, at one mean-value k-point, away from Γ, VASP relaxed 13 defect structures with PBEsol, and then, with r²SCAN, the best at each charge that the defect held. A relaxation stops, often at its first step in the second functional, once it is predicted to gain under 4 meV more in the first or 8 meV in the second, and that gain is counted. One that runs out of steps may have up to 50 meV left. The size correction (after Kumagai and Oba) uses a static permittivity of 25 to 35 by axis. Of three sites it is on the one that is lowest at a charge of +2, by 0.01 and 0.09 eV in PBEsol. Its other charges were started only there, and on another site its levels may differ. Of the eleven sites that Sc has, only three were calculated.", "Aligned by the mean electrostatic potential, HSE06's valence-band top lies 0.67 eV below r²SCAN's, and its conduction-band bottom 0.46 eV above r²SCAN's, whose gap is 3.67 eV with the supercell's settings. Unless it is said below, a deep level stays put while those edges move, so its depth changes by that edge's shift.", "The formation energies and levels are from single points in our DFT code with r²SCAN, at the same k-point, on the structures that VASP relaxed: the perfect cell's and the defect's at charges of +2, +1 and 0. The elements' energies are our DFT code's too, as the chemical potentials are. The structures, the spins, the orbitals that decide which states count and the relaxation that follows a capture are VASP's. So are r²SCAN's own gap and band edges above, and the energy by which the perfect crystal traps a carrier, which therefore compares only roughly with the energies here.", "At a charge of +2, it has 6 O at 1.92 to 2.13 Å, where Sc had 6 O at 2.01 to 2.20 Å. At a charge of +1, with one unpaired electron and 87% of the atoms' spin on two Nb, it has 7 O at 1.99 to 2.38 Å, where Sc had 6 O at 2.01 to 2.20 Å. At a charge of 0, with two unpaired electrons and 83% of the atoms' spin on two Nb, it has 7 O at 2.03 to 2.38 Å, where Sc had 6 O at 2.01 to 2.20 Å.", "These energies put the crystal 8 meV per atom above its competing phases of other formulas, which is within the functional's error, so it is taken as level with them, which narrows the chemical potentials' range or fixes them.", "Where a closed shell's last filled and first empty orbitals lay close in energy and were at least partly localised, our DFT code relaxed it in r²SCAN both without spin and as a triplet. For the charge of 0, where they lay 0.43 eV apart, the triplet was then relaxed in VASP too, and there it lies 0.09 eV lower than the closed shell, and so takes its place. So the spin at 0 is unsure in r²SCAN. No state with opposed spins and no net moment was sought.", "At a charge of +1 the defect can capture a hole from the valence-band top, which frees 3.88 eV. The atoms then move, by 1.7 amu^½ Å in mass-weighted distance, and give 0.75 eV to phonons, so the emission peaks at 3.13 eV. Of that relaxation, 0.29 eV is the correction for the cell's size, mostly for the ions' polarisation beyond it. The motion and its forces are only those within the cell. By the forces that set off that motion, the phonons' mean energy is 74 meV, and so the Huang–Rhys factor is 10. That makes the band 0.56 eV wide at half its height in the cold, and 0.59 eV at 300 K. The two states' parabolas cross 3.3 eV up, which is the classical barrier to capture without light. Any error in HSE06's gap passes into these energies. Stiff modes rule the phonons' mean energy, so the Huang–Rhys factor is a lower bound. This isn't the light of a transition within Nb's own d or f shells, which wasn't calculated. The hole is taken from its band's edge, though by this method it first traps itself in this crystal, by 0.62 eV, which would lower the zero-phonon line by as much. In our tests in GaN, this method's emission peaks were 0.15 to 0.9 eV too low.", "Where Nb has a partly filled d or f shell, its levels are less sure, since r²SCAN misplaces such a shell. No run was made at a negative charge, since the search stops where PBEsol shows no level of the defect's own for more electrons, so such a state isn't ruled out.", "O₂ is taken as no richer than at 1000 K and 1 bar, and all else is at 0 K. With the Fermi level less than 3.56 eV above the valence-band top its energy is below zero, so it would form until it had pushed the Fermi level back.", "Each charge's spin was chosen at a k-point that splits degenerate levels, and in PBEsol unless another came close there or a triplet was run as above, so a higher one may be the true one. Only the nearest neighbours are listed, so longer bonds may be left out. In such a compound of Nb, HSE06's gap may be too wide as well as too narrow, and the levels' depths err with it. The edges' error also passes into the formation energies of charged states, and of those with a shallow or localised carrier."]}, "run_times": {"this_property": ["Our DFT code, r²SCAN single point (38 atoms, 3×3×3 k-mesh): 71 s on 4 vCPUs (AMD EPYC).", "Our DFT code, HSE06 single point with band energies (38 atoms, 12 k-points, bands at 3 k-points): 5.1 min on 16 vCPUs (Intel Xeon).", "Our DFT code, r²SCAN single point with band energies (38 atoms, 60 k-points, bands at 4 k-points): 29 s on 16 vCPUs (AMD EPYC).", "Our DFT code, r²SCAN DFPT Γ-point phonons, permittivity and Born charges with their ground state (38 atoms, 3×3×3 k-mesh, further k-points of its own for the field's response): 4.9 min on 16 vCPUs (AMD EPYC).", "pydefect, finite-size charge corrections, 12 runs: 2 to 4 s each on 4 vCPUs (AMD EPYC), summing to 42 s.", "Our DFT code, r²SCAN relaxation of a supercell's atoms, to compare its spins, 2 runs (114 atoms, 1 k-point): 9.7 min (5 steps) and 14 min (spin-polarised, 6 steps) on 4 vCPUs (Intel Xeon).", "Our DFT code, r²SCAN single point, 4 runs (114 atoms, 1 k-point): from 65 s to 2.9 min (spin-polarised, charged cell) on 4 vCPUs (Intel Xeon), summing to 7.8 min.", "Its runs, timed or not, include those on the perfect crystal, and any on an element, but not those behind its hull of competing phases."]}}